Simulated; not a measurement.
{"formula": "Ba6NiAg", "space_group": "P-31c", "property": "magnetic ground state among collinear orders", "method": {"name": "r²SCAN", "program": "dft", "known_error": "On metals of V to Ni other than oxides and halides in our tests, it told rightly whether a magnet has a net moment or is an antiferromagnet in 82 of 96, made strong magnets' net moments 14% too large on average, and gave moments to 13 of 22 that have no magnetic order. Its competing phases and elements may have used any of our builds. Put on one zero, their energies agreed within 0.13 meV per atom in nine of ten, but about one magnetic run in fifty ended in another state."}, "notes": ["The moments are spins alone, and a site's is that within a sphere whose radius is about 0.4 of its atom's shortest bond.", "Moments that are too large can reverse the polarisation's sign, as they do in iron.", "In our tests r²SCAN made most magnetic metals' net moments too large, a few by over half. A weak moment can be several times too large, and even a large one may not be real."], "caution": "Some of these results are doubtful; see the notes after them.", "values": {"magnetic_order": "ferrimagnetic", "kind_of_order_is_decided_in_this_method": false, "net_moment_μB_per_formula_unit": 0.04, "magnetisation_T": 0.001, "site_moments_μB": {"Ni": [0.18, -0.12], "Ag": [0.04, -0.03]}, "spin_polarisation_at_fermi_level_percent": -3, "list_of_orders": [{"order": "parallel spins", "energy_meV_per_magnetic_atom": 0}, {"order": "parallel spins on Ni with the smaller Ni opposed", "energy_meV_per_magnetic_atom": 1.9}, {"order": "no moments", "energy_meV_per_magnetic_atom": 73}]}, "structure": {"cell": {"a": 7.954, "c": 15.245}, "sites": [["Ba", "12i", 0.0005, 0.319, 0.6194], ["Ni", "2b", 0, 0, 0], ["Ag", "2c", "1/3", "2/3", 0.25]], "relaxed_in": "r²SCAN", "starting_structure": "a calculated one from the Alexandria database"}, "ground_state": {"method": "r²SCAN", "program": "dft", "energy_above_hull_meV_per_atom": 32}, "notes_on_the_results": {"notes": ["Another order lies about as low in the rougher runs, and the net moment is small, so the kind of order isn't decided.", "A rougher run with slight opposed spins ended close enough in energy to parallel spins that those may not be the lowest, so the kind of order isn't decided.", "By their coarse meshes of k-points, the list's energies can be several meV off.", "The polarisation is averaged over about 0.1 eV, and is negative since it favours the minority spin.", "Spins are opposed in half of the Ni–Ni pairs at 7.62 Å and in none at 7.95 Å.", "This is the lowest state found from seven collinear starts. The list's distances and energies, per Ni, are from rougher runs with fewer k-points, on the structure relaxed from parallel spins. With the two compared states relaxed and with the full k-points, the best other state whose large spins aren't parallel lies 68 meV per Ni higher. One rougher run, whose opposed spins are slight within the atomic spheres, ended 28 meV per Ni above parallel spins, and isn't counted among the other states. So parallel spins may lead by less or not at all.", "In its magnetic order, a distortion shifts atoms by up to 0.02 Å, which is averaged out in the structure that is given."]}}